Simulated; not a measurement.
{"formula": "C24H24CoN6O4", "space_group": "P-1", "property": "relaxed structure and formation energy", "method": {"name": "r²SCAN+rVV10", "program": "dft", "known_error": "On molecular and organic crystals with hydrogen in our tests, none with a Hubbard U, it put 14 formation energies 0.1 eV per atom below their measured enthalpies, and made volumes 5% too small, on average. Its competing phases and elements may have used one too. Put on one zero, their energies agreed within 0.13 meV per atom in nine of ten, but about one magnetic run in fifty ended in another state."}, "notes": ["The hull is built from a list of measured and predicted phases of these elements, in the same method. Most of those were relaxed by a learned potential and then loosely by DFT, which in a few left the potential's cell as it was.", "In our tests the cohesive energies of 22 transition metals missed by 0.4 eV per atom on average, and a compound carries its elements' errors in proportion.", "The formation energy leaves out zero-point energy, which matters with so much hydrogen.", "An organic compound can lie far above the hull and still keep, since its bonds change only over high barriers.", "The groups are judged by their atoms' distances, and leave out bonds to metals.", "A label such as N1 counts that element's sites, in the structure's order.", "The formation energy is relative to N₂ molecules, H₂ molecules, ferromagnetic fcc Co (lower in r²SCAN+rVV10 than its usual form), graphite and O₂ molecules.", "Our list of phases has no other structure of this formula, so none was compared.", "Without a U, the gap in r²SCAN+rVV10 of a compound with moments on an open d shell can be several times too narrow.", "r²SCAN+rVV10 can choose the wrong magnetic order, or give one to a crystal that really has none."], "caution": "Some of these results are doubtful; see the notes after them.", "values": {"formation_energy_eV_per_atom": -0.171, "energy_above_hull_meV_per_atom": 187, "cohesive_energy_eV_per_atom": 5.02, "band_gap_eV": 1.68, "gap_is_direct": true, "least_direct_gap_eV": 1.68, "density_g_per_cm3": 1.69, "volume_Å3_per_atom": 8.67, "magnetic_order": "ferromagnetic", "kind_of_order_is_decided_in_this_method": false, "net_moment_μB_per_formula_unit": 3.0, "covalent_groups_of_non_metals_per_formula_unit": {"C16H20N6": 1, "C8H4O4": 1}, "dimensions_of_bonding": 3, "is_polar": false, "nearest_neighbours_Å": {"H–C": 1.08, "C–O": 1.26, "N–C": 1.32, "C–C": 1.38, "Co–O": 2.08}, "neighbours": {"N1": "2 C at 1.33 and 1.36 Å (104° apart) and 1 Co at 2.10 Å", "N2": "2 C at 1.34 and 1.46 Å and 1 N at 1.36 Å", "N3": "1 C at 1.32 Å and 1 N at 1.36 Å (C–N–N 103°)", "H1, H2, H3, H4, H5, H6, H7, H8, H9, H10, H11 and H12": "1 C at 1.08 to 1.09 Å", "Co": "4 O at 2.08 Å and 2 N at 2.10 Å [CoO₄N₂ octahedron, angles 85 to 95°]", "C1 and C6": "1 H at 1.08 Å and 2 N at 1.32 to 1.36 Å (N–C–N 110 to 114°)", "C2": "2 H at 1.09 Å (107° apart), 1 N at 1.46 Å and 1 C at 1.51 Å (N–C–C 113°)", "C3 and C9": "3 H at 1.09 Å and 1 C at 1.51 Å", "C4, C8, C11 and C12": "3 C at 1.39 to 1.51 Å", "C5 and C7": "1 H at 1.08 Å and 2 C at 1.38 to 1.40 Å (C–C–C 120 to 121°)", "C10": "2 O at 1.26 Å (125° apart) and 1 C at 1.50 Å", "O1 and O2": "1 C at 1.26 Å and 1 Co at 2.08 Å (C–O–Co 131 to 141°)"}, "lowest_mixture_of_other_formulas": [{"formula": "C", "share_of_atoms": 0.398}, {"formula": "NH3·H2O", "space_group": "Pbca", "share_of_atoms": 0.356, "formation_energy_eV_per_atom": -0.675}, {"formula": "NH3", "space_group": "P2_13", "share_of_atoms": 0.136, "formation_energy_eV_per_atom": -0.365, "structure_is_from": "the Materials Project"}, {"formula": "NH4CH2O2N", "space_group": "Ibam", "share_of_atoms": 0.093, "formation_energy_eV_per_atom": -0.731, "structure_is_from": "the Materials Project"}, {"formula": "Co", "share_of_atoms": 0.017}], "energy_above_that_mixture_meV_per_atom": 187}, "structure": {"cell": {"a": 5.002, "b": 9.196, "c": 11.423, "alpha": 92.64, "beta": 87.97, "gamma": 77.3}, "sites": [["N", "2i", 0.1003, 0.9205, 0.166], ["N", "2i", 0.1034, 0.8025, 0.3269], ["N", "2i", 0.3098, 0.8759, 0.3356], ["H", "2i", 0.0202, 0.5708, 0.6707], ["H", "2i", 0.0728, 0.2121, 0.508], ["H", "2i", 0.1182, 0.345, 0.6151], ["H", "2i", 0.1914, 0.2143, 0.8004], ["H", "2i", 0.132, 0.407, 0.9034], ["H", "2i", 0.2772, 0.31, 0.2651], ["H", "2i", 0.1958, 0.6623, 0.87], ["H", "2i", 0.3006, 0.7971, 0.7092], ["H", "2i", 0.1983, 0.4985, 0.2327], ["H", "2i", 0.1769, 0.8718, 0.5769], ["H", "2i", 0.4406, 0.0136, 0.2111], ["H", "2i", 0.4794, 0.1453, 0.3936], ["Co", "1a", 0, 0, 0], ["C", "2i", 0.0197, 0.1698, 0.7741], ["C", "2i", 0.0325, 0.7121, 0.4204], ["C", "2i", 0.1949, 0.4221, 0.303], ["C", "2i", 0.2787, 0.6036, 0.4615], ["C", "2i", 0.2964, 0.4472, 0.9437], ["C", "2i", 0.2997, 0.9457, 0.2367], ["C", "2i", 0.3295, 0.5902, 0.926], ["C", "2i", 0.3545, 0.4607, 0.4048], ["C", "2i", 0.3493, 0.7993, 0.6152], ["C", "2i", 0.4264, 0.2029, 0.0408], ["C", "2i", 0.4232, 0.6448, 0.5562], ["C", "2i", 0.4663, 0.3557, 0.0176], ["O", "2i", 0.1927, 0.1777, 0.0241], ["O", "2i", 0.3739, 0.8883, 0.9199]], "relaxed_in": "r²SCAN+rVV10", "before_relaxation": {"source": "a measured one from the Crystallography Open Database", "space_group": "P-1", "cell": {"a": 4.968, "b": 9.462, "c": 11.725, "alpha": 89.81, "beta": 89.29, "gamma": 79.03}, "sites": [["N", "2i", 0.1126, 0.9211, 0.167], ["N", "2i", 0.1175, 0.8088, 0.3308], ["N", "2i", 0.3225, 0.8849, 0.3355], ["H", "2i", 0.0058, 0.491, 0.687], ["H", "2i", 0.0133, 0.2137, 0.5095], ["H", "2i", 0.1043, 0.3222, 0.595], ["H", "2i", 0.1513, 0.2066, 0.7932], ["H", "2i", 0.1552, 0.4152, 0.9082], ["H", "2i", 0.1688, 0.3539, 0.2961], ["H", "2i", 0.1999, 0.6512, 0.8833], ["H", "2i", 0.2574, 0.7722, 0.6823], ["H", "2i", 0.2584, 0.4859, 0.2356], ["H", "2i", 0.3082, 0.8507, 0.5683], ["H", "2i", 0.4307, 0.01, 0.2171], ["H", "2i", 0.4472, 0.2037, 0.3495], ["Co", "1a", 0, 0, 0], ["C", "2i", 0.0036, 0.1668, 0.7701], ["C", "2i", 0.0471, 0.7231, 0.4265], ["C", "2i", 0.1765, 0.4541, 0.3032], ["C", "2i", 0.2866, 0.6072, 0.4634], ["C", "2i", 0.2957, 0.4488, 0.9447], ["C", "2i", 0.3116, 0.9492, 0.2377], ["C", "2i", 0.3193, 0.5908, 0.9308], ["C", "2i", 0.3462, 0.4754, 0.4052], ["C", "2i", 0.385, 0.7761, 0.6207], ["C", "2i", 0.4397, 0.2027, 0.0334], ["C", "2i", 0.4433, 0.6317, 0.5588], ["C", "2i", 0.4736, 0.3567, 0.0107], ["O", "2i", 0.2075, 0.1752, 0.009], ["O", "2i", 0.3619, 0.8836, 0.9262]]}}, "measured": ["Measured at an unlisted temperature: a = 4.968 Å, b = 9.462 Å, c = 11.725 Å, α = 89.81°, β = 89.29° and γ = 79.03° (Mu et al., CrystEngComm, 2011; COD 7206487). The relaxed volume is 5.5% smaller. In the measured cell, the relaxed fractional coordinates put every atom but H within 0.30 Å of its measured place, and every H within 0.80 Å. A measured place of H is often rough, above all where it was found with X-rays, which hardly see H and put it too near the atom that it is bonded to."], "notes_on_the_results": {"notes": ["DFT reaches this structure both by itself and after a learned potential has taken the relaxation's first steps. No distortion of lower symmetry was looked for, except any that an order of spins or orbitals brings, so the crystal may be unstable against one.", "Its volume ends 5% smaller than in the measured structure from which it began.", "The magnetic order is undecided, since the lowest states are too close to rank with confidence.", "The band gap is direct, at the zone-boundary point k = (0, 0.5, 0). Both edges of the gap belong to the minority spin. The valence bands are as high at Γ, to within 0.01 eV. Here k is in the reciprocal axes of the conventional cell."]}, "run_times": {"relaxation_and_ground_state": ["The learned potential PET-OMat, first guess at the structure, which DFT may not use (59 atoms): 54 s on 4 vCPUs (AMD EPYC).", "r²SCAN+rVV10 single point, 18 runs: from 10 s (59 atoms, 20 k-points, light settings) to 82 s (118 atoms, 48 k-points, spin-polarised) on 16 vCPUs (AMD EPYC), summing to 9.2 min.", "r²SCAN+rVV10 relaxation, 4 runs (59 atoms, spin-polarised): from 20 s (20 k-points, 2 steps) to 1.8 min (16 k-points, 18 steps) on 16 vCPUs (AMD EPYC), summing to 3.4 min.", "r²SCAN+rVV10 single point with band energies, 2 runs (59 atoms, 96 k-points, spin-polarised): 78 s (bands at 46 k-points) and 93 s (bands at 92 k-points) on 16 vCPUs (AMD EPYC).", "Together these used 4.2 vCPU-hours."]}}